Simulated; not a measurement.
{"formula": "Sr6PN2F3", "space_group": "C2/m", "property": "effective masses", "method": {"name": "r²SCAN without spin–orbit coupling or phonons, as the bare bands' conductivity masses, averaged over each edge's carriers at 300 K", "program": "The DFT code and BoltzTraP2 26.3.1", "known_error": "We have no test on bands as narrow as its holes', whose masses depend strongly on the functional, and whose real carriers often hop as small polarons, while in our tests the electrons' masses of 12 semiconductors were 8% off HSE06's."}, "notes": ["A carrier's mass is the harmonic mean over directions.", "The distance to the next band is the least at one k-point, among the states within 0.1 eV of the edge.", "A density-of-states mass gives the effective density of states at 300 K, and can lie under the conductivity mass where a band isn't parabolic.", "Coordinates of k are in the reciprocal axes of the conventional cell.", "The remaining notes are on the crystal's structure and ground state.", "The gap in r²SCAN is typically 20 to 30% too narrow, by our tests."], "values": {"electron_mass_mₑ": 0.4, "electron_masses_by_direction_mₑ": {"at 12° from [101]": 0.38, "along b": 0.39, "at 9° from [10−1]": 0.46}, "electron_density_of_states_mass_mₑ": 0.39, "effective_density_of_conduction_states_at_300_K_per_cm3": 6.1e+18, "conduction_bottom_at": "Γ", "distance_to_the_next_conduction_band_eV": 1.59, "hole_mass_mₑ": 5.8, "hole_masses_by_direction_mₑ": {"along b": 4.1, "at 3° from a": 4.3, "at 3° from the normal to the ab plane": 25}, "hole_density_of_states_mass_mₑ": 5.2, "effective_density_of_valence_states_at_300_K_per_cm3": 3e+20, "valence_top_at": "zone-boundary point k = (0, 1, 0)", "distance_to_the_next_valence_band_eV": 0.05}, "structure": {"cell": {"a": 6.83, "b": 12.098, "c": 6.581, "beta": 106.78}, "sites": [["Sr", "4i", 0.3114, 0, 0.7759], ["Sr", "8j", 0.2442, 0.1848, 0.2261], ["P", "2a", 0, 0, 0], ["N", "4g", 0, 0.3345, 0], ["F", "2d", 0, 0.5, 0.5], ["F", "4h", 0, 0.1994, 0.5]], "relaxed_in": "r²SCAN", "starting_structure": "a calculated one from the Alexandria database"}, "ground_state": {"method": "r²SCAN", "program": "dft", "energy_above_hull_meV_per_atom": 91, "magnetic_order": "none"}, "run_times": {"this_property": ["r²SCAN single point with band energies, 5 runs (12 atoms, 36 k-points): from 7 s (bands at 64 k-points) to 13 s (bands at 320 k-points) on 16 vCPUs (AMD EPYC), summing to 54 s.", "r²SCAN single point with band energies (12 atoms, 36 k-points, bands at 48 k-points): 14 s on 4 vCPUs (AMD EPYC).", "BoltzTraP2, band interpolation and Boltzmann transport (12 atoms, 5 bands, 556 irreducible k-points): 24 s on 4 vCPUs (AMD EPYC).", "Together these used 17 vCPU-minutes."]}}